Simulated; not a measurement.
{"material": "MoSiGeN₄ (N–Ge–N–Mo–N–Si–N from the bottom) on WSi₂N₄, antiparallel", "series": ["One layer on WSi₂N₄, antiparallel, on a common lattice: the upper layer changes", "MoSiGeN₄ (N–Ge–N–Mo–N–Si–N from the bottom) on one layer, antiparallel, on a common lattice: the lower layer changes"], "method": "Plane-wave PAW DFT in VASP, with static nuclei and a dipole correction, for a free-standing stack. It's relaxed in r²SCAN+rVV10 at 550 eV and 15×15 k-points, and again in each of rev-vdW-DF2, optB86b-vdW and LDA, on that method's own lattice. The layers are strained to one lattice, at which their tensions cancel, so there is no moiré. HSE06-D3(BJ) gives single points on the r²SCAN+rVV10 structures, at 450 eV and 6×6 k-points. Levels are generalised Kohn–Sham ones, on the mesh and the lines of symmetry, or for HSE06 on its mesh and at the main method's edges and valleys. Spin–orbit coupling is left out unless it's named, and starts with spin were tried in r²SCAN+rVV10. Each layer's type of structure is assumed, and it may never have been made in that form. The whole upper layer is shifted along the cell's long diagonal, and at each shift only its mean place in the plane is held. Each stacking keeps its symmetry, which in the hollows is threefold. Barriers and stresses are read from a Fourier series through those energies and slopes. Real bilayers switch by moving their walls, so the barrier gives no coercive field. The FFT grids are set by hand, so that compared runs share them, and VASP warns wherever one is under its accurate size.", "definitions": "In the eclipsed stacking the facing anions lie over each other, and the hollow ones are a third and two thirds of the cell's long diagonal from it. A stacking's letters are its planes' sites from the bottom, with capitals for the anions and a space between layers. Two layers are parallel if the sites run the same way from the first plane of each to its second. The binding energy is against the layers alone on the same lattice, per area of one interface, and a spacing is between the facing planes of atoms. The potential's step is the electrostatic potential in the vacuum above less that below, and so is positive where the dipole points up. An electron's vacuum level is that much higher below than above. The polarisation is the dipole per area, which is ε₀ times the step. The moved electrons are those that cross the middle of a gap as the layers are put together.", "known_errors": ["Against measurements, r²SCAN+rVV10's mean absolute error, as a share of their mean, is 16% for the steps of BN's and four dichalcogenides' parallel stacks of 2 to 6 layers (chiefly Wang et al., arXiv:2108.07659, and Cao et al., arXiv:2407.20303; 14 values, mostly too low; 18% in changes between like cases, with 13 of 16 the right way; mark met); 2.8% for a BN bilayer's steps up to 1.7 GPa (arXiv:2609.30491; 5 values, mostly too high; 13% in changes between like cases, with 10 of 10 the right way; mark met); 6% for the splittings at K between the layers of WSe₂ (2 values; 36% in changes between like cases, with 1 of 1 the right way; mark met); 7% for bilayers' shear modes (10 values, mostly too low; 29% in changes between like cases, with 4 of 4 the right way; mark met); 6% for their breathing modes (7 values, mostly too low; 48% in changes between like cases, with 5 of 5 the right way; mark met); 51% for a shear wall's width in WS₂ (Weston et al., arXiv:1911.12664, who don't define it; 1 value, too high; mark missed); 0.3% for hexagonal layers' lattice constants, against their bulk crystals' (11 values, mostly too high; 2.2% in changes between like cases, with 53 of 53 the right way; mark met); 1.6% for the distances between layers' middles, against their bulk crystals' (13 values, mostly too high; 3.4% in changes between like cases, with 67 of 67 the right way; mark met). The marks are our own, and were set beforehand.", "Barriers and binding energies weren't checked against measurements. In an early sample of these bilayers, the bridge's energy differs from the RPA's by 6% (40 cases, and 30% at worst) in r²SCAN+rVV10, and by 77% (40 cases, mostly above, and 124% at worst) in HSE06-D3(BJ). Neither the RPA nor HSE06-D3(BJ) has its own spacings, on which that energy depends steeply.", "The LDA has no long-range dispersion. Its binding energies in an early sample of bilayers differ from r²SCAN+rVV10's by 34% (144 cases, mostly below, and 50% at worst).", "In an early sample, Quantum ESPRESSO differs from VASP by 7% (47 cases, mostly below, and at worst −9.9 against +1.9 mV) in the step, and 11% (56 cases, mostly below, and 18% at worst) in the bridge's energy. Each such percentage is the sum of the differences' sizes over the sum of the values'. A later case can differ by more than the sample's worst.", "A Janus layer's own step differs between the codes through Quantum ESPRESSO's potentials, which were made for PBE. In one MoSSe layer its step is 11% under VASP's with PseudoDojo's and 5% over with SG15's, while harder potentials move VASP's by under 2%.", "Band edges and gaps weren't checked against measurements. These methods' gaps, HSE06's included, are usually under a free layer's quasiparticle gap."], "layers_from_the_bottom": [{"layer": "WSi₂N₄", "structure": "of MoSi₂N₄'s type", "r²SCAN+rVV10": {"own_lattice_constant_A": 2.895, "strain_percent": 0.76, "size_of_its_own_step_V": 0.0}}, {"layer": "MoSiGeN₄ (N–Ge–N–Mo–N–Si–N from the bottom)", "structure": "of MoSi₂N₄'s type", "r²SCAN+rVV10": {"own_lattice_constant_A": 2.942, "strain_percent": -0.85, "size_of_its_own_step_V": 0.576}}], "symmetry": "The two hollow stackings aren't related by symmetry, so they can differ in energy, and their dipoles needn't be opposite.", "lattice_constant_A": {"r²SCAN+rVV10": 2.917, "rev-vdW-DF2": 2.931, "optB86b-vdW": 2.93, "LDA": 2.905}, "binding_energy_in_the_lower_hollow_meV_per_A2": {"r²SCAN+rVV10": 29.64, "LDA": 12.37}, "stackings": {"first hollow": {"sites": "AbBcBbA BaAcAaB", "spacing_A": {"r²SCAN+rVV10": 2.841, "rev-vdW-DF2": 2.856, "optB86b-vdW": 2.845, "LDA": 2.8}, "potential's_step_mV": {"r²SCAN+rVV10": 636.4, "rev-vdW-DF2": 633.2, "optB86b-vdW": 629.0, "LDA": 638.8, "HSE06-D3(BJ)": 653.9}, "upward_force_left_on_the_upper_layer_eV_per_A_per_cell": {"HSE06-D3(BJ)": -0.078}, "electrons_moved_up_1e12_per_cm2": {"r²SCAN+rVV10": [-1.37]}, "shear_mode_of_rigid_layers_per_cm": {"r²SCAN+rVV10": 21.9, "rev-vdW-DF2": 20.5, "optB86b-vdW": 20.7, "LDA": 22.0}, "breathing_mode_of_rigid_layers_per_cm": {"r²SCAN+rVV10": 31.9, "rev-vdW-DF2": 29.8, "optB86b-vdW": 30.2, "LDA": 28.5}, "gap_eV": {"r²SCAN+rVV10": 0.805, "rev-vdW-DF2": 0.685, "rev-vdW-DF2 with spin–orbit coupling": 0.697, "optB86b-vdW": 0.693, "LDA": 0.679, "HSE06": 1.174}, "valence_and_conduction_edges_against_the_vacuum_above_eV": {"r²SCAN+rVV10": [-4.493, -3.688], "rev-vdW-DF2": [-4.638, -3.953], "rev-vdW-DF2 with spin–orbit coupling": [-4.654, -3.957], "optB86b-vdW": [-4.604, -3.91], "LDA": [-4.614, -3.935], "HSE06": [-4.809, -3.635]}, "their_places": {"r²SCAN+rVV10": ["Γ, with 99% and 1% on the layers from the bottom", "K, with 0% and 100% on the layers from the bottom"], "rev-vdW-DF2 with spin–orbit coupling": ["Γ, with 99% and 1% on the layers from the bottom", "K, with 0% and 100% on the layers from the bottom"], "HSE06": ["Γ, with 99% and 1% on the layers from the bottom", "K, with 0% and 100% on the layers from the bottom"]}}, "second hollow": {"sites": "AbBcBbA CbBaBbC", "energy_over_the_first_hollow_meV_per_cell": {"r²SCAN+rVV10": 39.15, "rev-vdW-DF2": 34.99, "optB86b-vdW": 35.26, "LDA": 39.12, "HSE06-D3(BJ)": 55.51}, "spacing_A": {"r²SCAN+rVV10": 3.036, "rev-vdW-DF2": 3.054, "optB86b-vdW": 3.039, "LDA": 3.097}, "potential's_step_mV": {"r²SCAN+rVV10": 555.2, "rev-vdW-DF2": 546.7, "optB86b-vdW": 540.6, "LDA": 538.3, "HSE06-D3(BJ)": 572.5}, "upward_force_left_on_the_upper_layer_eV_per_A_per_cell": {"HSE06-D3(BJ)": -0.058}, "electrons_moved_up_1e12_per_cm2": {"r²SCAN+rVV10": [0.62]}, "shear_mode_of_rigid_layers_per_cm": {"r²SCAN+rVV10": 9.8, "rev-vdW-DF2": 8.9, "optB86b-vdW": 9.3, "LDA": 6.9}, "breathing_mode_of_rigid_layers_per_cm": {"r²SCAN+rVV10": 27.9, "rev-vdW-DF2": 26.3, "optB86b-vdW": 26.9, "LDA": 21.0}, "gap_eV": {"r²SCAN+rVV10": 0.892, "rev-vdW-DF2": 0.778, "rev-vdW-DF2 with spin–orbit coupling": 0.789, "optB86b-vdW": 0.788, "LDA": 0.788, "HSE06": 1.259}, "valence_and_conduction_edges_against_the_vacuum_above_eV": {"r²SCAN+rVV10": [-4.579, -3.688], "rev-vdW-DF2": [-4.73, -3.953], "rev-vdW-DF2 with spin–orbit coupling": [-4.746, -3.957], "optB86b-vdW": [-4.697, -3.91], "LDA": [-4.724, -3.935], "HSE06": [-4.894, -3.635]}, "their_places": {"r²SCAN+rVV10": ["Γ, with 99% and 1% on the layers from the bottom", "K, with 0% and 100% on the layers from the bottom"], "rev-vdW-DF2 with spin–orbit coupling": ["Γ, with 99% and 1% on the layers from the bottom", "K, with 0% and 100% on the layers from the bottom"], "HSE06": ["Γ, with 99% and 1% on the layers from the bottom", "K, with 0% and 100% on the layers from the bottom"]}}, "bridge": {"sites": "midway between the hollows", "energy_over_the_first_hollow_meV_per_cell": {"r²SCAN+rVV10": 33.9, "LDA": 32.15, "HSE06-D3(BJ)": 47.27}, "spacing_A": {"r²SCAN+rVV10": 3.02, "LDA": 3.043}, "potential's_step_mV": {"r²SCAN+rVV10": 579.6, "LDA": 563.9, "HSE06-D3(BJ)": 596.5}, "upward_force_left_on_the_upper_layer_eV_per_A_per_cell": {"HSE06-D3(BJ)": -0.065}}, "eclipsed": {"sites": "AbBcBbA AcCbCcA", "energy_over_the_first_hollow_meV_per_cell": {"r²SCAN+rVV10": 85.2, "rev-vdW-DF2": 72.18, "optB86b-vdW": 74.9, "LDA": 63.12, "HSE06-D3(BJ)": 115.62}, "spacing_A": {"r²SCAN+rVV10": 3.416, "rev-vdW-DF2": 3.423, "optB86b-vdW": 3.404, "LDA": 3.553}, "potential's_step_mV": {"r²SCAN+rVV10": 566.1, "rev-vdW-DF2": 555.2, "optB86b-vdW": 549.7, "LDA": 550.1, "HSE06-D3(BJ)": 581.5}, "upward_force_left_on_the_upper_layer_eV_per_A_per_cell": {"HSE06-D3(BJ)": -0.059}}}, "sliding_between_the_hollows": {"change_in_the_step_from_the_first_to_the_second_mV": {"r²SCAN+rVV10": -81.2, "rev-vdW-DF2": -86.5, "optB86b-vdW": -88.5, "LDA": -100.5, "HSE06-D3(BJ)": -81.3}, "half_the_change_in_polarisation_pC_per_m": {"r²SCAN+rVV10": 0.36, "rev-vdW-DF2": 0.383, "optB86b-vdW": 0.392, "LDA": 0.445, "HSE06-D3(BJ)": 0.36}, "methods_agree_on_that_change's_sign": "yes", "methods_agree_on_the_lower_hollow": "yes", "barrier_from_the_lower_hollow_meV_per_cell": {"r²SCAN+rVV10": 40.4, "LDA": 39.46}, "barrier_from_the_lower_hollow_meV_per_A2": {"r²SCAN+rVV10": 5.481, "LDA": 5.4}, "barrier_from_the_higher_hollow_meV_per_cell": {"r²SCAN+rVV10": 1.25, "LDA": 0.35}, "largest_shear_stress_out_of_the_lower_hollow_MPa": {"r²SCAN+rVV10": 1170.0, "rev-vdW-DF2": 1012.0, "optB86b-vdW": 1033.0, "LDA": 1134.0}}, "r²SCAN+rVV10_along_the_long_diagonal": {"shift_from_the_eclipsed_stacking_A": [0.0, 0.842, 1.684, 2.105, 2.526, 2.948, 3.369, 4.211], "energy_meV_per_cell": [85.2, 55.05, 0.0, 14.43, 33.9, 40.37, 39.15, 62.88], "spacing_A": [3.416, 3.154, 2.841, 2.906, 3.02, 3.048, 3.036, 3.219], "potential's_step_mV": [566.1, 578.4, 636.4, 614.8, 579.6, 561.6, 555.2, 564.6]}, "r²SCAN+rVV10_structure_in_the_first_hollow": {"cell_A": [[2.5264, -1.4586, 0.0], [2.5264, 1.4586, 0.0], [0.0, 0.0, 32.0]], "fractional_positions": {"N": "0.0000 0.0000 0.2351; 0.3333 0.3333 0.3044; 0.3333 0.3333 0.3825; 0.0000 0.0000 0.4517; 0.3333 0.3333 0.5405; 0.0000 0.0000 0.6182; 0.0000 0.0000 0.6955; 0.3333 0.3333 0.7649", "Si": "0.3333 0.3333 0.2502; 0.3333 0.3333 0.4367; 0.0000 0.0000 0.7497", "W": "0.6667 0.6667 0.3435", "Ge": "0.0000 0.0000 0.5604", "Mo": "0.6667 0.6667 0.6568"}}, "run_times": ["r²SCAN+rVV10 relaxation in VASP, 15 runs (7 to 14 atoms): 96 to 1,093 s each on 16 vCPUs (AMD EPYC, Intel Xeon).", "r²SCAN+rVV10 relaxation in VASP, 6 runs (14 atoms): 907 to 1,120 s each on 32 vCPUs (AMD EPYC, Intel Xeon).", "r²SCAN+rVV10 single point and bands in VASP, 2 runs (14 atoms): 358 to 437 s each on 32 vCPUs (AMD EPYC).", "r²SCAN+rVV10 single points in VASP, 2 runs (14 atoms): 1,437 to 1,467 s each on 16 vCPUs (AMD EPYC, Intel Xeon).", "rev-vdW-DF2 relaxation in VASP, 6 runs (7 atoms): 98 to 372 s each on 8 vCPUs (AMD EPYC, Intel Xeon).", "rev-vdW-DF2 relaxation in VASP, 12 runs (7 to 14 atoms): 170 to 1,172 s each on 16 vCPUs (AMD EPYC, Intel Xeon).", "rev-vdW-DF2 single point and bands in VASP, 2 runs (14 atoms): 167 to 183 s each on 32 vCPUs (AMD EPYC).", "rev-vdW-DF2 single point and bands with spin–orbit coupling in VASP, 2 runs (14 atoms): 1,060 to 1,244 s each on 32 vCPUs (AMD EPYC).", "rev-vdW-DF2 single points in VASP, 2 runs (14 atoms): 703 to 795 s each on 16 vCPUs (AMD EPYC).", "optB86b-vdW relaxation in VASP, 6 runs (7 atoms): 101 to 383 s each on 8 vCPUs (AMD EPYC, Intel Xeon).", "optB86b-vdW relaxation in VASP, 12 runs (7 to 14 atoms): 262 to 1,508 s each on 16 vCPUs (AMD EPYC).", "optB86b-vdW single point and bands in VASP, 2 runs (14 atoms): 190 to 231 s each on 32 vCPUs (AMD EPYC).", "optB86b-vdW single points in VASP, 2 runs (14 atoms): 656 to 2,379 s each on 16 vCPUs (AMD EPYC).", "LDA relaxation in VASP, 6 runs (7 atoms): 56 to 186 s each on 8 vCPUs (AMD EPYC, Intel Xeon).", "LDA relaxation in VASP, 12 runs (7 to 14 atoms): 121 to 1,393 s each on 16 vCPUs (AMD EPYC, Intel Xeon).", "LDA single point and bands in VASP, 2 runs (14 atoms): 97 to 162 s each on 32 vCPUs (AMD EPYC, Intel Xeon).", "LDA single points in VASP, 2 runs (14 atoms): 728 to 837 s each on 16 vCPUs (AMD EPYC).", "HSE06-D3(BJ) single point in VASP, 4 runs (14 atoms): 811 to 1,686 s each on 32 vCPUs (AMD EPYC).", "r²SCAN+rVV10 single points with spin in VASP, 2 runs (14 atoms): 1,299 to 1,727 s each on 16 vCPUs (AMD EPYC, Intel Xeon).", "r²SCAN+rVV10 single points of the layers, together and alone, in VASP, 2 runs (14 atoms): 421 to 1,355 s each on 16 vCPUs (AMD EPYC)."]}